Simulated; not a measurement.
{"subject": "Segregation of O as an interstitial to the coincidence interface of tetragonal WSi2(110) with Ta-terminated WC-type TaN(0001)", "series": ["Guests as interstitials at the coincidence interface of tetragonal WSi2(110) with Ta-terminated WC-type TaN(0001), in which the guest changes", "O as an interstitial at the interfaces of WSi2 (C11b), in which the other material or the faces that meet changes"], "method": "Plane-wave PAW r²SCAN, at a cutoff of 540 eV, with no spin–orbit coupling, zero-point energy or entropy. The periodic cell has 135 sites and one guest for every 0.71 nm² of the interface, 9.0 Å from its images. Its size is fixed, and its second interface, whose atoms are held, is 13.7 Å away across the WSi2. The learned potential PET-MAD proposed forms at the interface from 66 starts. r²SCAN relaxed 6 of those forms, mostly the likeliest to be lowest. The perfect crystal, in a cell of 81 sites, was searched likewise. Throughout, the perfect crystal included, the guest is an added atom. It may prefer another sort of site, which isn't compared here. A guest beside a vacancy wasn't tried, and a large one may lie lower there. Nor was it tried on the sites of the TaN or inside that, where it may lie lower. Relaxations ran to 0.015 eV/Å, looser than the program's default, on 6 k-points with a Gaussian smearing of 0.25 eV. Each energy is a single point on 34 k-points, at a smearing of 0.15 eV, with a search for lower electronic states, extrapolated to no smearing. In those the program solves a few k-points and interpolates to the rest, which isn't its default, and the search's trials take a coarser mesh. The other cells' meshes are about as dense. The other methods are such single points on r²SCAN's lowest structures, scaled to their own volume of WSi2: PBEsol (510 eV, lengths × 0.9988) and RPBE (510 eV, lengths × 1.011). Neighbours are an element's atoms up to 1.25 times as far as its nearest. A segregation energy is a form's energy less that of the guest's lowest form in the perfect crystal, so a negative one means that the interface binds it. The perfect crystal's lowest form was also relaxed in r²SCAN in a cell of 432 sites. That changes its lowest energy by -0.09 eV in r²SCAN, -0.08 eV in PBEsol and -0.08 eV in RPBE, and the segregation energies count from there. Whether the guest would dissolve or precipitate isn't tested.", "known_errors": "In our tests on 6 cases at interfaces, twice the area moved the lowest segregation energy by 0.04 eV on average (8% of the mean size, and at most 0.11 eV), and the change in the work of separation by 0.07 eV on average (8% of the mean size, and at most 0.18 eV). Harder searches on other potentials found a form over 0.05 eV lower, in the bulk or at the interface, in none of 20 random cases, and on the faces in 4 of 20. None of those tests had a compound wire or SiO2. An added guest in a conducting compound has many forms. In MoSi2 and WSi2 a defect's energy can converge slowly with the cell's size. So a weak binding's sign may differ at a lower coverage. ", "lab_check": "Too few measurements could be compared to pass or fail our segregation energies at interfaces. Against the only one, a loosely measured enthalpy at Al's interface with Al₂O₃, r²SCAN bound the guest too weakly, by 57% of the measured size.", "clean_interface": {"method": "r²SCAN", "surface_cells_of_wire_and_partner": [4, 9], "angle_between_their_shortest_lattice_vectors_deg": 0.2, "wire_strain_percent": 0, "partner_principal_strains_percent": [3.1, 2.3], "wire_thickness_A": 13.7, "partner_thickness_A": 11.0, "wire_atoms_in_a_full_layer": 12, "wire_atoms_added_at_the_interface": 0, "wires_outer_layers": [{"atoms": 12, "spacing_from_the_partners_first_layer_A": 2.37}], "pairs_across_the_interface": {"Si-N": {"shortest_A": 3.71}, "Si-Ta": {"shortest_A": 2.53, "within_3.37_A": {"pairs_per_nm2": 26.8, "mean_A": 2.85}}, "W-N": {"shortest_A": 3.86}, "W-Ta": {"shortest_A": 2.58, "within_3.98_A": {"pairs_per_nm2": 24.0, "mean_A": 3.27}}}, "work_of_separation_J_m2": 4.76, "work_of_parting_one_layer_within_the_wire_J_m2": 4.04, "found_by": "learned potentials' searches over translations and the number of the wire's formula units, with the lowest forms relaxed in r²SCAN. The orientation and termination were chosen, and the interface was kept sharp."}, "in_the_perfect_crystal": [{"form": "interstitial", "r²SCAN": {"nearest_site_of_the_clean_cell_A": 1.66, "guest_to_neighbours_A": {"Si": [1.8, 1.8], "W": [2.04, 2.04]}, "guest_Voronoi_volume_A3": 8.8, "largest_move_of_the_host_A": 0.23, "guest_Bader_charge_e": -1.68}}, {"form": "interstitial", "r²SCAN": {"nearest_site_of_the_clean_cell_A": 1.21, "guest_to_neighbours_A": {"Si": [1.59, 1.73], "W": [1.98]}, "guest_Voronoi_volume_A3": 9.4, "largest_move_of_the_host_A": 0.43, "guest_Bader_charge_e": -1.73, "above_the_lowest_eV": 0.15}}], "at_the_interface": [{"form": "interstitial, 0.5 Å from the plane, towards the TaN", "such_places_per_nm2": 1.41, "r²SCAN": {"nearest_site_of_the_clean_cell_A": 1.81, "guest_to_neighbours_A": {"Ta": [2.03, 2.03, 2.06], "W": [2.13], "Si": [2.48, 2.84, 2.93], "N": [2.71, 2.75, 2.78]}, "guest_Voronoi_volume_A3": 10.6, "largest_move_of_the_host_A": 0.26, "guest_Bader_charge_e": -1.3, "segregation_energy_eV": -4.42}}, {"form": "interstitial, 0.6 Å from the plane, towards the TaN", "such_places_per_nm2": 1.41, "r²SCAN": {"nearest_site_of_the_clean_cell_A": 1.77, "guest_to_neighbours_A": {"Ta": [1.99, 2.02, 2.04], "W": [2.06], "N": [2.69, 2.7, 2.7], "Si": [2.74, 2.82, 3.01]}, "guest_Voronoi_volume_A3": 10.5, "largest_move_of_the_host_A": 0.28, "guest_Bader_charge_e": -1.31, "segregation_energy_eV": -4.27}}, {"form": "interstitial, 0.6 Å from the plane, towards the TaN", "such_places_per_nm2": 1.41, "r²SCAN": {"nearest_site_of_the_clean_cell_A": 1.71, "guest_to_neighbours_A": {"Si": [1.84], "Ta": [1.99, 2.02, 2.03]}, "guest_Voronoi_volume_A3": 10.3, "largest_move_of_the_host_A": 0.29, "guest_Bader_charge_e": -1.49, "segregation_energy_eV": -4.18}}, {"form": "interstitial, 0.6 Å from the plane, towards the TaN", "such_places_per_nm2": 1.41, "r²SCAN": {"nearest_site_of_the_clean_cell_A": 1.73, "guest_to_neighbours_A": {"Ta": [1.99, 2.02, 2.03], "W": [2.09], "N": [2.68, 2.7, 2.73], "Si": [2.74, 2.76, 3.07]}, "guest_Voronoi_volume_A3": 10.5, "largest_move_of_the_host_A": 0.32, "guest_Bader_charge_e": -1.31, "segregation_energy_eV": -4.07}}, {"form": "interstitial, 0.5 Å from the plane, towards the TaN", "such_places_per_nm2": 1.41, "r²SCAN": {"nearest_site_of_the_clean_cell_A": 1.65, "guest_to_neighbours_A": {"Ta": [2.02, 2.05, 2.08], "Si": [2.22], "W": [2.26], "N": [2.72, 2.8, 2.83]}, "guest_Voronoi_volume_A3": 10.7, "largest_move_of_the_host_A": 0.46, "guest_Bader_charge_e": -1.34, "segregation_energy_eV": -3.58}}, {"form": "interstitial, 0.3 Å from the plane, towards the TaN", "such_places_per_nm2": 1.41, "r²SCAN": {"nearest_site_of_the_clean_cell_A": 1.86, "guest_to_neighbours_A": {"Ta": [2.0, 2.03, 2.04], "W": [2.04], "Si": [2.25, 2.72], "N": [2.43]}, "guest_Voronoi_volume_A3": 9.8, "largest_move_of_the_host_A": 0.25, "guest_Bader_charge_e": -1.33, "segregation_energy_eV": -3.41}}], "lowest_form": {"segregation_energy_eV": {"r²SCAN": -4.42, "PBEsol": -4.07, "RPBE": -3.93}, "agreement": "The methods agree on the sign. In r²SCAN, PBEsol and RPBE the interface binds the guest. They span 0.49 eV, or 11% of the largest."}, "cohesion": {"method": "The cell is parted between its two materials by 13 Å of vacuum, with a dipole correction, and relaxed. The change in the work of separation is the guest's energy on the faces less that in its lowest form at the interface (Rice and Wang's measure), so a positive one strengthens it and a negative one embrittles it. This is ideal brittle parting, with no plasticity, and it matters only as far as the guest gathers there. r²SCAN relaxed 5 of the potential's forms on the faces. The two materials stay joined at the cell's second interface.", "lab_check": "This sort missed its lab check, of the sign of a guest's effect on adhesion. With the guest in the lowest form that counted on either face, r²SCAN (in some cases r²SCAN+rVV10) had the right sign in 12 of 13 cases where it lowers a measured adhesion, and in 6 of 11 where it raises one (3 of 11 before we found values on oxides' faces unsound, and stopped counting them). With the guest kept on the wire's face those were 9 of 13 and 9 of 11. Most of the measurements are loose, and a bare face can be far more reactive than a real one.", "doubts": ["Some of these results are doubtful; see the notes after them."], "with_the_guest_on_the_face_of_the_wire": {"form": "added, 1.1 Å beyond the outermost plane of the face of WSi2", "r²SCAN": {"guest_to_neighbours_A": {"Si": [1.84, 1.84], "W": [2.08]}, "largest_move_of_the_host_A": 0.21, "guest_Bader_charge_e": -1.56, "change_in_work_function_eV": 0.15, "segregation_energy_eV": -4.86}, "change_in_work_of_separation_eV_per_guest": {"r²SCAN": -0.45, "PBEsol": -0.53, "RPBE": -0.75}, "at_this_coverage": {"r²SCAN": {"J_m2": -0.1, "percent_of_the_clean_work": -2.1}}, "agreement": "The methods agree on the sign. In r²SCAN, PBEsol and RPBE it lowers the work of this parting, which isn't the easiest. They span 0.30 eV, or 40% of the largest."}, "with_the_guest_on_the_face_of_the_other_material": {"form": "added, 1.1 Å beyond the outermost plane of the face of TaN", "r²SCAN": {"guest_to_neighbours_A": {"Ta": [2.06, 2.06, 2.06], "N": [2.62]}, "largest_move_of_the_host_A": 0.04, "guest_Bader_charge_e": -1.25, "change_in_work_function_eV": -0.05, "segregation_energy_eV": -7.18}, "change_in_work_of_separation_eV_per_guest": {"r²SCAN": -2.76, "PBEsol": -2.69, "RPBE": -2.83}, "at_this_coverage": {"r²SCAN": {"J_m2": -0.62, "percent_of_the_clean_work": -13.1}}, "agreement": "The methods agree on the sign. In r²SCAN, PBEsol and RPBE it lowers the work of separation of the interface. They span 0.14 eV, or 5% of the largest."}, "notes_on_the_results": {"doubts": ["In r²SCAN, on the faces, the cell without the guest is magnetic, which may be an artefact.", "The clean WSi2 parts more easily within itself, so this isn't where the joint would break, and its own atoms may also gain by staying on the other face."]}}, "structure": {"about": "The lowest form at the interface, relaxed in r²SCAN, in Å, from the guest outwards. The interface is normal to z.", "cell": [[9.029, 0.0, 0.0], [4.46, 7.851, 0.0], [-0.123, 0.212, 24.719]], "atoms": "O 0.00 0.00 0.00; Ta 1.67 0.97 0.62; Ta -1.69 0.96 0.60; Ta 0.05 -1.97 0.60; W 0.05 1.21 -1.75; Si 0.03 -1.48 -1.99; N 0.00 1.75 2.07; N -1.50 -0.91 2.12; N 1.53 -0.92 2.13; Si -2.27 -0.18 -1.69; Si 2.43 -0.16 -1.64; Ta -2.95 -1.77 0.71; Ta -0.05 3.49 0.58; Ta 2.98 -1.76 0.74; Si -2.13 2.54 -1.64; Si 2.23 2.55 -1.67; Ta -1.50 0.84 3.51; Ta 1.51 0.84 3.51; W -2.19 -2.73 -1.78; Ta 0.02 -1.77 3.51; W 2.35 -2.73 -1.75; N 3.03 1.71 2.15; N -3.04 1.71 2.15; N 0.05 -3.53 2.15; Si -1.05 0.56 -4.00; W 1.23 -0.76 -4.01; Si 0.05 3.87 -1.94; Si 1.19 1.85 -3.99; Ta 4.51 0.69 0.78; Ta 3.07 3.46 0.67; Si -1.07 -2.08 -4.07; Si -4.45 -1.36 -1.45; Ta -0.01 3.45 3.50; Ta -2.98 -1.78 3.54; Ta 3.03 -1.78 3.56; N -2.97 -3.52 2.09; W 4.58 1.35 -1.74; N -4.50 -0.96 2.19; W -1.09 3.16 -4.01; N 0.00 1.71 4.94; W -3.30 -0.74 -4.00; N -1.48 -0.89 4.96; N 1.52 -0.90 4.97; Si 3.47 0.56 -3.95; Si 1.23 -3.38 -3.99; Si -3.33 1.87 -3.98; Ta 3.00 3.45 3.52; Ta 4.52 0.84 3.57; N 3.01 1.71 4.97; N -3.00 1.71 4.98; N 0.04 -3.51 4.96; W 3.42 3.17 -4.01; Si 4.51 3.89 -1.62; Si -3.28 -3.36 -4.05; W 0.06 1.20 -6.27; Si 0.10 -1.41 -6.28; Ta 1.52 0.85 6.39; Ta -1.49 0.85 6.40; Si -2.20 -0.11 -6.25; Ta 0.03 -1.77 6.39; Si 2.33 -0.11 -6.28; N -2.98 -3.52 4.94; N -4.50 -0.90 4.99; Ta 5.93 3.46 0.65; Si -2.20 2.51 -6.29; Si -5.55 -2.06 -3.97; Si 2.32 2.51 -6.27; W -2.17 -2.73 -6.29; W 2.35 -2.73 -6.26; Ta -0.02 3.46 6.36; N -6.00 -3.52 2.10; Ta -2.99 -1.76 6.38; Ta 3.03 -1.77 6.43; Si 0.03 3.80 -6.28; Ta 6.01 3.45 3.54; Si -4.43 -1.41 -6.27; Ta 2.99 3.47 6.36; W 4.58 1.20 -6.27; Ta 4.52 0.84 6.42; N 0.01 1.71 7.80; N -1.45 -0.90 7.81; N 1.52 -0.89 7.85; N -5.99 -3.52 4.97; N 3.02 1.73 7.80; N -2.99 1.73 7.82; N 0.03 -3.53 7.80; Si -1.05 0.54 -8.54; Si 4.55 3.80 -6.27; W 1.20 -0.77 -8.54; Si 1.18 1.84 -8.54; Si -1.06 -2.09 -8.56; N -3.02 -3.49 7.73; N -4.48 -0.89 7.84; W -1.08 3.15 -8.55; W -3.31 -0.78 -8.53; Si 3.46 0.55 -8.55; Si 1.22 -3.39 -8.53; Si -3.34 1.84 -8.55; Ta 1.57 0.82 9.25; Ta 0.04 -1.82 9.26; Ta 6.01 3.47 6.41; Ta -1.44 0.86 9.34; W 3.43 3.15 -8.54; Si -3.28 -3.39 -8.56; Ta -0.02 3.44 9.19; Ta -2.95 -1.74 9.21; Ta 3.05 -1.80 9.35; Ta 2.88 3.54 9.15; Ta 4.56 0.93 9.27; Si -5.57 -2.09 -8.53; N -5.98 -3.52 7.83; W 0.07 1.20 -10.81; Si 0.07 -1.44 -10.82; Si -2.22 -0.14 -10.76; Si 2.32 -0.12 -10.82; Si -2.21 2.50 -10.82; W -2.16 -2.75 -10.82; W 2.33 -2.74 -10.79; Si 2.32 2.49 -10.86; Si 0.05 3.80 -10.84; Ta 5.97 3.39 9.30; W 1.03 -0.56 11.66; Si -4.42 -1.43 -10.76; Si 1.02 2.10 11.52; Si -1.27 -1.86 11.54; W 4.58 1.17 -10.80; Si -1.22 0.70 11.86; Si 1.13 -3.11 11.56; Si 3.29 0.68 11.58; W -1.22 3.38 11.65; W -3.48 -0.59 11.68; Si -3.40 1.96 11.56; Si -3.37 -3.23 11.41; Si 4.56 3.79 -10.83; W 3.42 3.29 11.67; Si -5.65 -1.90 11.85"}, "run_times": ["relaxations with the learned potential PET-MAD, which propose the guest's sites, 4 runs (81 to 135 atoms): 103 to 241 s each on 16 vCPUs (AMD EPYC).", "r²SCAN relaxation, 19 runs (81 to 136 atoms): 77 to 770 s each on 8 vCPUs (AMD EPYC, Intel Xeon).", "r²SCAN single point, with a search for lower electronic states, in the DFT code, 5 runs (81 to 82 atoms): 323 to 414 s each on 8 vCPUs (AMD EPYC, Intel Xeon).", "PBEsol stresses of the perfect crystal, for its lattice, in the DFT code (3 atoms): 22 s on 16 vCPUs (AMD EPYC).", "PBEsol single point, with a search for lower electronic states, in the DFT code, 4 runs (81 to 82 atoms): 160 to 275 s each on 8 vCPUs (AMD EPYC, Intel Xeon).", "RPBE stresses of the perfect crystal, for its lattice, in the DFT code (3 atoms): 25 s on 16 vCPUs (AMD EPYC).", "RPBE single point, with a search for lower electronic states, in the DFT code, 4 runs (81 to 82 atoms): 122 to 295 s each on 8 vCPUs (AMD EPYC, Intel Xeon).", "r²SCAN single point, with a search for lower electronic states, in the DFT code, 7 runs (135 to 136 atoms): 524 to 1,293 s each on 16 vCPUs (AMD EPYC, AMD EPYC 9755, Intel Xeon).", "PBEsol single point, with a search for lower electronic states, in the DFT code, 2 runs (135 to 136 atoms): 24 s each on one H200.", "RPBE single point, with a search for lower electronic states, in the DFT code, 2 runs (135 to 136 atoms): 24 to 25 s each on one H200.", "r²SCAN relaxation, in which at least one calculation stopped for want of memory, 7 runs: 299 to 1,018 s each on 8 vCPUs (AMD EPYC, Intel Xeon).", "r²SCAN relaxation (135 atoms): 15 s on one H200.", "r²SCAN relaxation, 6 runs (135 to 136 atoms): 410 to 2,179 s each on 16 vCPUs (AMD EPYC 9755, Intel Xeon).", "r²SCAN single point, with a search for lower electronic states, in the DFT code (135 atoms): 154 s on one H200.", "r²SCAN single point, with a search for lower electronic states, in the DFT code, 3 runs (136 atoms): 3,398 to 5,077 s each on 32 vCPUs (Intel Xeon).", "PBEsol single point, with a search for lower electronic states, in the DFT code, 6 runs (135 to 433 atoms): 27 to 95 s each on one H100.", "RPBE single point, with a search for lower electronic states, in the DFT code, 6 runs (135 to 433 atoms): 32 to 104 s each on one H100.", "r²SCAN relaxation (433 atoms): 20 s on one H100.", "r²SCAN single point, with a search for lower electronic states, in the DFT code, 2 runs (432 to 433 atoms): 66 to 78 s each on one H100."]}